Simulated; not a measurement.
{"formula": "Mn2RuTe6", "space_group": "P-31m", "property": "electric field gradients and quadrupole couplings", "method": {"name": "r²SCAN+rVV10", "program": "dft", "known_error": "In our tests on 74 crystals, none a known magnet or with a U, 83 quadrupole couplings lay typically 10% from the measured ones, but small ones can be far off, and in four salts with nearly degenerate d orbitals Fe's Mössbauer splittings were mostly 1.6 to 3 times too large."}, "notes": ["The gradients are for atoms at rest. Vzz is the tensor's principal value of largest size. A coupling is the size of eQVzz/h, for the isotope's tabulated quadrupole moment Q (Stone, IAEA, INDC(NDS)-0833, 2021).", "Spin–orbit coupling is left out, which can move the gradients at and beside Te. In our tests it moved some heavy elements' by next to nothing, and Bi's in Bi₂Se₃ by over half.", "The gradients are those of the magnetic state, whose order, uneven filling of the orbitals or slight distortion can give a site a gradient or an asymmetry that the structure's symmetry forbids. Where it makes a site's atoms differ, the largest is given. An NQR line leaves out the hyperfine field of that order, which would split it.", "The remaining notes are on the crystal's structure and ground state.", "r²SCAN+rVV10 can give a metal moments that are too large, or that the real one lacks, and can choose the wrong order."], "caution": "Some of these results are doubtful; see the notes after them.", "structure": {"cell": {"a": 6.773, "c": 5.783}, "sites": [["Mn", "2c", "1/3", "2/3", 0], ["Ru", "1a", 0, 0, 0], ["Te", "6k", 0.3274, 0, 0.2529]], "relaxed_in": "r²SCAN+rVV10", "starting_structure": "a calculated one from the Alexandria database"}, "values": {"sites": {"Mn": {"Vzz_1e21_V_per_m2": 0.05, "asymmetry": 0.0, "Vzz_axis": "along c", "isotope": "55Mn", "quadrupole_coupling_size_MHz": 0.41, "highest_NQR_line_MHz": 0.123}, "Ru": {"Vzz_1e21_V_per_m2": 0.68, "asymmetry": 0.0, "isotope": "101Ru", "quadrupole_coupling_size_MHz": 7.56, "highest_NQR_line_MHz": 2.27}, "Te": {"Vzz_1e21_V_per_m2": -8.96, "asymmetry": 0.38}}}, "ground_state": {"method": "r²SCAN+rVV10", "program": "dft", "energy_above_hull_meV_per_atom": 102, "magnetic_order": "antiferromagnetic", "kind_of_order_is_decided_in_this_method": false}, "notes_on_the_results": {"notes": ["At Mn, a coarser mesh of k-points changes the gradient by 30%.", "By Löwdin's projections, Mn's d orbitals hold 5.52 electrons, and dxy + dx²−y² − (dxz + dyz)/2 − dz² is −0.01, with z along the axis of Vzz. These counts move charge from anions to cations, so they compare only between sites with like neighbours, and to about 0.03 electron. A positive imbalance makes Vzz more positive, but uneven p orbitals, which aren't counted, often outweigh it.", "At Ru and Te, a coarser mesh of k-points may change the gradient by up to a quarter, or by 0.04 × 10²¹ V/m² where it is small.", "The remaining notes are on the crystal's structure and ground state.", "The magnetic order is undecided, since the lowest states are too close to rank with confidence.", "Against the structure on which the magnetic orders were first compared, the lowest one's relaxation strains the crystal by up to 2.3%."]}, "run_times": {"this_property": ["r²SCAN+rVV10 single point with electric field gradients, 2 runs (18 atoms, spin-polarised): 39 s (320 k-points) and 60 s (600 k-points) on 16 vCPUs (AMD EPYC).", "r²SCAN+rVV10 single point (18 atoms, 320 k-points, spin-polarised): 53 s on 16 vCPUs (AMD EPYC).", "Together these used 41 vCPU-minutes."]}}